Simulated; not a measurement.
{"formula": "IrPSe", "space_group": "Pca2_1", "property": "electric field gradients and quadrupole couplings", "method": {"name": "r²SCAN", "program": "dft", "known_error": "These runs use's own PAW data, which differ from the ground state's."}, "notes": ["The gradients are for atoms at rest. Vzz is the tensor's principal value of largest size. A coupling is the size of eQVzz/h, for the isotope's tabulated quadrupole moment Q (Stone, IAEA, INDC(NDS)-0833, 2021).", "Spin–orbit coupling is left out, which can move the gradients at and beside Ir. In our tests it moved some heavy elements' by next to nothing, and Bi's in Bi₂Se₃ by over half.", "The remaining notes are on the crystal's structure and ground state.", "The gap in r²SCAN is typically 20 to 30% too narrow, by our tests."], "values": {"sites": {"Ir": {"Vzz_1e21_V_per_m2": -4.91, "asymmetry": 0.62, "Vzz_axis": "at 59° to its shortest bond (to P)", "isotope": "191Ir", "quadrupole_coupling_size_MHz": 96.9, "highest_NQR_line_MHz": 51.5}, "P": {"Vzz_1e21_V_per_m2": 10.4, "asymmetry": 0.03}, "Se": {"Vzz_1e21_V_per_m2": 13.4, "asymmetry": 0.08}}}, "structure": {"cell": {"a": 5.826, "b": 5.873, "c": 5.805}, "sites": [["Ir", "4a", 0.0155, 0.2309, 0], ["P", "4a", 0.1163, 0.1258, 0.3775], ["Se", "4a", 0.1135, 0.6405, 0.1059]], "relaxed_in": "r²SCAN", "starting_structure": "a calculated one from the Open Quantum Materials Database"}, "ground_state": {"method": "r²SCAN", "program": "dft", "energy_above_hull_meV_per_atom": 0, "magnetic_order": "none"}, "notes_on_the_results": {"notes": ["By Löwdin's projections in the DFT code, Ir's d orbitals hold 7.99 electrons, and dxy + dx²−y² − (dxz + dyz)/2 − dz² is −0.13, with z along the axis of Vzz. These counts move charge from anions to cations, so they compare only between sites with like neighbours, and to about 0.03 electron. A positive imbalance makes Vzz more positive, but uneven p orbitals, which aren't counted, often outweigh it.", "The gradient at Ir is less sure than the known error says."]}, "run_times": {"this_property": ["r²SCAN single point with electric field gradients (12 atoms, 200 k-points): 23 s on 4 vCPUs (Intel Xeon).", "r²SCAN single point (12 atoms, 200 k-points): 35 s on 4 vCPUs (AMD EPYC).", "Together these used 3.9 vCPU-minutes."]}}